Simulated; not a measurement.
{"formula": "La3Cu4Zn4", "space_group": "Immm", "property": "relaxed structure and formation energy", "method": {"name": "r²SCAN", "program": "dft", "known_error": "On alloys and other crystals with few anions or none in our tests, it missed measured formation enthalpies by 0.05 eV per atom and volumes by 1.5% on average. Its competing phases and elements may have used any of our builds. Put on one zero, their energies agreed within 0.13 meV per atom in nine of ten, but about one magnetic run in fifty ended in another state."}, "notes": ["A learned potential took the relaxation's first steps, and DFT finished it. No distortion of lower symmetry was looked for, except any that an order of spins or orbitals brings, so the crystal may be unstable against one.", "The hull is built from a list of measured and predicted phases of these elements, in the same method. Most of those were relaxed by a learned potential and then loosely by DFT, which in a few left the potential's cell as it was.", "In our tests the cohesive energies of 22 transition metals missed by 0.4 eV per atom on average, and a compound carries its elements' errors in proportion.", "The states at the Fermi level are averaged over about 0.1 eV.", "A label such as La1 counts that element's sites, in the structure's order.", "The formation energy is relative to double hcp La, fcc Cu and hcp Zn.", "Our list of phases has no other structure of this formula, so none was compared."], "values": {"formation_energy_eV_per_atom": -0.264, "energy_above_hull_meV_per_atom": 30, "cohesive_energy_eV_per_atom": 3.29, "band_gap_eV": 0.0, "states_at_fermi_level_per_eV_per_atom": 0.61, "unenhanced_sommerfeld_coefficient_mJ_per_K2_per_mol_of_atoms": 1.43, "density_g_per_cm3": 6.97, "volume_Å3_per_atom": 20.19, "magnetic_order": "none", "dimensions_of_bonding": 3, "is_polar": false, "nearest_neighbours_Å": {"Cu–Zn": 2.47, "La–Cu": 3.14}, "neighbours": {"La1": "8 Cu at 3.18 Å, 4 Zn at 3.26 Å and 2 La at 3.98 Å", "La2": "6 Cu (4 at 3.14 and 2 at 3.34 Å), 8 Zn (4 at 3.22, 2 at 3.26 and 2 at 3.39 Å) and 2 La at 3.98 Å", "Cu1": "2 Zn at 2.50 Å, 1 Cu at 2.52 Å and 6 La (4 at 3.18 and 2 at 3.34 Å)", "Cu2": "5 Zn (2 at 2.47, 1 at 2.53 and 2 at 2.55 Å) and 4 La at 3.14 Å", "Zn1": "4 Cu (2 at 2.47 and 2 at 2.55 Å), 4 Zn at 2.92 Å and 4 La (2 at 3.26 and 2 at 3.39 Å) [distorted cuboctahedron]", "Zn2": "3 Cu (2 at 2.50 and 1 at 2.53 Å) and 6 La (4 at 3.22 and 2 at 3.26 Å)"}, "lowest_mixture_of_other_formulas": [{"formula": "LaCu2", "space_group": "P6/mmm", "share_of_atoms": 0.364, "formation_energy_eV_per_atom": -0.195, "structure_is_from": "the Materials Project"}, {"formula": "LaCu2Zn3", "space_group": "P6/mmm", "share_of_atoms": 0.364, "formation_energy_eV_per_atom": -0.313, "structure_is_by_analogy": true}, {"formula": "LaZn2", "space_group": "Imma", "share_of_atoms": 0.273, "formation_energy_eV_per_atom": -0.4, "structure_is_from": "the Materials Project"}], "energy_above_that_mixture_meV_per_atom": 30}, "structure": {"cell": {"a": 3.981, "b": 4.259, "c": 26.199}, "sites": [["La", "2a", 0, 0, 0], ["La", "4j", 0.5, 0, 0.3496], ["Cu", "4i", 0, 0, 0.4519], ["Cu", "4j", 0.5, 0, 0.1951], ["Zn", "4i", 0, 0, 0.2511], ["Zn", "4j", 0.5, 0, 0.0984]], "relaxed_in": "r²SCAN", "before_relaxation": {"source": "a calculated one from the Alexandria database", "space_group": "Immm", "cell": {"a": 3.978, "b": 4.278, "c": 26.617}, "sites": [["La", "2a", 0, 0, 0], ["La", "4j", 0.5, 0, 0.35], ["Cu", "4i", 0, 0, 0.4523], ["Cu", "4j", 0.5, 0, 0.1936], ["Zn", "4i", 0, 0, 0.2513], ["Zn", "4j", 0.5, 0, 0.0979]]}}, "notes_on_the_results": {"notes": ["No lower state came from starting with parallel or opposed spins."]}, "run_times": {"relaxation_and_ground_state": ["The learned potential PET-MAD, first guess at the structure, which DFT may not use (11 atoms): 11 s on 4 vCPUs (AMD EPYC).", "r²SCAN single point, 8 runs (11 atoms): from 13 s (144 k-points, light settings) to 34 s (392 k-points) on 4 vCPUs (AMD EPYC), summing to 3.0 min.", "r²SCAN single point, 5 runs (22 atoms, spin-polarised, light settings): from 25 s (100 k-points) to 40 s (72 k-points) on 16 vCPUs (AMD EPYC), summing to 2.6 min.", "r²SCAN relaxation, 2 runs (11 atoms, 5 steps): 16 s (200 k-points) and 20 s (392 k-points) on 16 vCPUs (AMD EPYC).", "r²SCAN single point with band energies (11 atoms, 200 k-points, bands at 174 k-points): 15 s on 16 vCPUs (AMD EPYC).", "Together these used 68 vCPU-minutes."]}}